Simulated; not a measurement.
{"formula": "DyCuGe", "space_group": "P6_3mc", "property": "relaxed structure and ground state", "method": {"name": "BEEF-vdW", "program": "VASP 6.6.1", "in_general": "The crystal is relaxed with density functional theory in VASP, a plane-wave PAW code, using BEEF-vdW, a nonlocal van der Waals functional that was trained on molecules, solids and surfaces, with spin. DFT starts from a learned potential's guess (PET-MAD or PET-OMat) where that lies near the starting structure, and from the starting structure too where the guess goes far. A few collinear magnetic orders are tried wherever a moment survives, and the relaxation keeps the starting symmetry unless such an order lowers it. All this is at 0 K, for perfectly ordered crystals, without zero-point energy, spin–orbit coupling or a Hubbard U. VASP gives the energies, forces and stresses, and our own optimiser moves the atoms and the cell, with the stress corrected for the finite cutoff.", "caveats": ["Holding 4f in the core can leave false steps in formation energy against La and Lu, which keep it in the valence. We haven't measured them in BEEF-vdW. A frozen 4f shell overstates the lanthanides' contraction. In our r²SCAN tests against measured cells, insulators' volumes were typically 2% too large with Pr or Nd and 1 to 2% too small with Dy to Tm, against 0.5% too large with Y, La or Lu.", "Our PAW files hold the 4f electrons of Dy in the core, as those of a trivalent ion, so its 4f moments and levels are left out unless a method treats that shell by name."]}, "notes": ["Dy is calculated as trivalent, with its 4f electrons held in the core, so their moment and levels are left out.", "Holding 4f in the core can leave false steps in formation energy against La and Lu, which keep it in the valence. We haven't measured them in BEEF-vdW. A frozen 4f shell overstates the lanthanides' contraction. In our r²SCAN tests against measured cells, insulators' volumes were typically 2% too large with Pr or Nd and 1 to 2% too small with Dy to Tm, against 0.5% too large with Y, La or Lu."], "values": {"volume_Å3_per_atom": 19.2, "density_g_per_cm3": 8.61, "formation_energy_eV_per_atom": -0.669, "band_gap_eV": 0.0, "magnetic_order_without_4f_moments": "none"}, "structure": {"cell": {"a": 4.288, "c": 7.235}, "sites": [["Dy", "2a", 0, 0, 0], ["Cu", "2b", "1/3", "2/3", 0.2201], ["Ge", "2b", "1/3", "2/3", 0.774]], "relaxed_in": "BEEF-vdW", "starting_structure": "a calculated one from the Materials Project", "before_relaxation": {"space_group": "P6_3mc", "cell": {"a": 4.232, "c": 7.203}, "sites": [["Dy", "2a", 0, 0, 0], ["Cu", "2b", "1/3", "2/3", 0.2139], ["Ge", "2b", "1/3", "2/3", 0.7758]]}}, "notes_on_the_results": {"notes": ["Relaxed DyCuGe: space group P6_3mc, 6 atoms in the primitive cell, 19.20 Å³ per atom, 8.61 g/cm³", "Neighbours: Dy has 6 Cu (3 at 2.94 and 3 at 3.20 Å), 6 Ge (3 at 2.97 and 3 at 3.17 Å) and 2 Dy at 3.62 Å. Cu has 4 Ge (3 at 2.51 and 1 at 3.23 Å) and 6 Dy (3 at 2.94 and 3 at 3.20 Å). Ge has 4 Cu (3 at 2.51 and 1 at 3.23 Å) and 6 Dy (3 at 2.97 and 3 at 3.17 Å).", "Formation energy: −0.669 eV per atom, from hcp Dy (space group P6_3/mmc), fcc Cu (space group Fm-3m) and Ge (space group Fd-3m).", "Magnetism: no moments. No lower state came from starting with parallel spins. Dy's 4f moment is left out, since its 4f electrons are held in the core.", "Band gap (BEEF-vdW): none, so it is a metal. Its electrons could fill whole bands, but these overlap the next by at least 1.07 eV. The density of states at the Fermi level, averaged over about 0.1 eV, is 0.16 per eV per atom."]}, "run_times": {"this_calculation": ["The learned potential PET-OMat, first guess at the structure, which DFT may not use (6 atoms): 9 s on 4 vCPUs (Intel Xeon).", "VASP, BEEF-vdW single point, 4 runs (6 atoms): from 29 s (75 k-points, spin-polarised, light settings) to 68 s (320 k-points, spin-polarised, light settings) on 16 vCPUs, summing to 3.1 min.", "The learned potential PET-OMat, finite-difference Hessian to precondition DFT's relaxation (6 atoms): 9 s on 4 vCPUs (Intel Xeon).", "VASP, BEEF-vdW relaxation (6 atoms, 196 k-points, 3 steps): 68 s on 16 vCPUs (Intel Xeon).", "VASP, BEEF-vdW single point with band energies (6 atoms, 486 k-points, bands at 95 k-points): 82 s on 16 vCPUs (Intel Xeon).", "Together these used 91 vCPU-minutes."]}}